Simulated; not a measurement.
{"formula": "BiTeI", "space_group": "P2_1/m", "property": "point defect", "of": {"defect": "interstitial H"}, "method": {"name": "HSE06 supercell at one k-point, with the atoms held where r²SCAN+rVV10 left them after a search in PBEsol, and corrected for its size", "program": "VASP 6.6.1, with our DFT code for the band gap and the permittivities, and pydefect 0.10.1 for the correction", "known_error": "Hydrogen's levels were 0.09 eV from measured ones on average in eight semiconductors."}, "notes": ["Charges from +1 to −1 were calculated, in a supercell of 48 atoms whose images lie 13.5 Å apart. There, at one mean-value k-point, away from Γ, VASP relaxed eleven defect structures with PBEsol, and then, with r²SCAN+rVV10, the best at each charge that the defect held. A relaxation stops, often at its first step in the second functional, once it is predicted to gain under 4 meV more in the first or 8 meV in the second, and that gain is counted. One that runs out of steps may have up to 50 meV left. The size correction (after Kumagai and Oba) uses a static permittivity of 8 to 36 by axis.", "Only its likeliest places were calculated, so a lower one may have been missed. Only the nearest neighbours are listed, so longer bonds may be left out.", "The remaining notes are on the crystal's structure and ground state.", "Without spin–orbit coupling, the gap in r²SCAN+rVV10 of a compound of Pb, Bi or Po can be far wider than the real one, as it is in PbTe and Bi₂Te₃.", "With spin–orbit coupling a gap in r²SCAN+rVV10 is usually too narrow, so it needn't be nearer the real one than the gap without."], "caution": "Some of these results are doubtful; see the notes after them.", "structure": {"cell": {"a": 6.97, "b": 4.36, "c": 7.677, "beta": 90.81}, "sites": [["Bi", "2e", 0.0129, 0.25, 0.2288], ["Te", "2e", 0.7359, 0.25, 0.9208], ["I", "2e", 0.273, 0.25, 0.5887]], "relaxed_in": "r²SCAN+rVV10", "starting_structure": "a calculated one from the Alexandria database"}, "values": {"host_band_gap_eV": 1.73, "stable_charges": null, "transition_levels": [{"charges": "+1/-1", "above_valence_band_eV": null, "below_conduction_band_eV": null}]}, "ground_state": {"method": "r²SCAN+rVV10", "program": "our DFT code", "energy_above_hull_meV_per_atom": 10, "magnetic_order": "none"}, "notes_on_the_results": {"notes": ["VASP then ran HSE06 on four of the defect's structures and on the perfect cell, with the atoms held. Those are the states that were stable in r²SCAN or might become so, and the hybrid hasn't tested any other charge. The valence-band top is the perfect cell's highest level, moved by r²SCAN's step from its k-point to the true top, and the gap of 1.7 eV is HSE06's by our DFT code. These values leave out spin–orbit coupling, which narrows the ground state's gap by 1.02 eV.", "As the Fermi level rises through the gap, the defect's charge seems to go from +1 to −1. (+1/−1) isn't settled: at a charge of 0, the study in r²SCAN, with self-interaction taken out, traps its electron, and the hybrid binds it less than that study does, and by under 0.6 eV if at all, on a structure from that study. Whatever that state's energy, the charges +1 and −1 cross 1.26 eV above the valence-band top and 0.47 eV below the conduction-band bottom, so the donor level is at least that deep. The charge of −1 may not be stable at all, since the state at a charge of 0 may lie lower.", "Counting from the valence-band top, the study from r²SCAN+rVV10's energies, in the same gap, has (+1/−1) at 1.23 eV.", "At a charge of +1, it has 1 Te at 1.68 Å. At a charge of −1, it has 1 Bi at 1.85 Å, and one Bi atom has moved 0.8 Å towards it.", "These further numbers aren't settled. A state at a charge of 0 isn't counted, since a carrier is bound less than in r²SCAN with its self-interaction taken out. If it is counted, then by HSE06's own states, at +1, 0 and −1, the metastable (+1/0) lies 0.29 eV below the conduction-band bottom.", "The remaining notes are on the crystal's structure and ground state.", "The crystal lies 10 meV per atom above another structure of this formula, one from the Materials Project in space group P3m1."]}, "run_times": {"this_property": ["Our DFT code, r²SCAN single point, 2 runs (6 atoms): 10 s (48 k-points) and 14 s (168 k-points) on 4 vCPUs (Intel Xeon).", "Our DFT code, r²SCAN single point with band energies, 4 runs (6 atoms): from 11 s (105 k-points, bands at 4 k-points) to 26 s (48 k-points, bands at 95 k-points) on 4 vCPUs (Intel Xeon), summing to 65 s.", "Our DFT code, HSE06 single point with band energies (6 atoms, 48 k-points, bands at 5 k-points): 60 s on 16 vCPUs (AMD EPYC).", "Our DFT code, r²SCAN DFPT Γ-point phonons, permittivity and Born charges with their ground state (6 atoms, 72 k-points, 270-point k-mesh for the density and further k-points of its own for the field's response): 55 s on 16 vCPUs (AMD EPYC).", "pydefect, finite-size charge corrections, 17 runs: 2 to 5 s each on 4 vCPUs (AMD EPYC), summing to 64 s.", "Its runs, timed or not, include those on the perfect crystal, and the semilocal search for the defect's structures."]}}